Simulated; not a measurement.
{"formula": "V3Fe5", "space_group": "Cmmm", "property": "plasma frequency and Fermi velocity", "method": {"name": "r²SCAN", "program": "The DFT code and BoltzTraP2 26.3.1", "known_error": "In our tests on 28 metals, its plasma frequencies missed the measured ones by 13% in the median and were mostly too high, most of all in the magnets Fe and FeSn, at 1.7 and 2.6 times the measured."}, "notes": ["BoltzTraP2 interpolated the bands from 6268 irreducible k-points. The sums over the Fermi surface are at 300 K, without spin–orbit coupling. The plasma frequency is Drude's, unscreened. All electrons are taken to have one mean free path λ, which isn't calculated. Correlations that make electrons heavier are left out.", "These are the figures of the magnetic order that is given, and can change much with that order.", "The remaining notes are on the crystal's structure and ground state.", "r²SCAN puts the magnetic metals Cr, Fe and Co too low in energy beside many of their compounds, so one that has been made can seem unstable, most of all where that element is among its competing phases.", "r²SCAN can give a metal moments that are too large, or that the real one lacks, and can choose the wrong order."], "values": {"plasma_frequency_eV": 4.46, "rms_fermi_velocity_1e5_m_per_s": 4.0, "resistivity_times_mean_free_path_1e-16_ohm_m2": 10.7, "lowest_plasma_frequency_eV": 4.08, "highest_plasma_frequency_eV": 4.66, "resistivity_times_mean_free_path_along_best_axis_1e-16_ohm_m2": 9.44, "resistivity_times_mean_free_path_along_worst_axis_1e-16_ohm_m2": 13.3, "spin_polarisation_of_current_percent": -16}, "structure": {"cell": {"a": 5.816, "b": 8.226, "c": 4.12}, "sites": [["V", "2a", 0, 0, 0], ["V", "4j", 0, 0.2549, 0.5], ["Fe", "2b", 0.5, 0, 0], ["Fe", "4e", 0.25, 0.25, 0], ["Fe", "4h", 0.2469, 0, 0.5]], "relaxed_in": "r²SCAN", "starting_structure": "a calculated one from the Alexandria database"}, "ground_state": {"method": "r²SCAN", "program": "dft", "energy_above_hull_meV_per_atom": 47, "magnetic_order": "ferrimagnetic"}, "notes_on_the_results": {"notes": ["The plasma frequency is 4.66 eV along a, 4.62 along b and 4.08 along c, with a root mean square of 4.46.", "The resistivity times λ is 9.44 × 10⁻¹⁶ Ω m² along b, 9.95 along a and 13.3 along c, with a harmonic mean of 10.7.", "The mean plasma frequency is 2.89 eV for the majority spin and 3.40 eV for the minority spin, which add in squares. In these sums the two spins have 0.34 and 0.25 states per eV and atom, with root-mean-square velocities of 3.41 and 4.70 × 10⁵ m/s. With one relaxation time, the current's spin polarisation is 16%, in favour of the minority spin."]}, "run_times": {"this_property": ["r²SCAN single point with band energies, 24 runs (8 atoms, 864 k-points, spin-polarised): from 15 s (bands at 137 k-points) to 29 s (bands at 570 k-points) on 16 vCPUs (AMD EPYC), summing to 8.8 min.", "BoltzTraP2, band interpolation and Boltzmann transport, 4 runs (8 atoms, 19 bands): from 6 s (137 irreducible k-points) to 36 s (2,383 irreducible k-points) on 4 vCPUs (AMD EPYC), summing to 60 s.", "BoltzTraP2, band interpolation and Boltzmann transport (8 atoms, 19 bands, 6,268 irreducible k-points): 2.2 min on 32 vCPUs (Intel Xeon).", "Together these used 3.6 vCPU-hours."]}}